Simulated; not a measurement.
{"formula": "YNbO4", "space_group": "C2/c", "property": "Seebeck coefficient against doping and temperature", "of": {"carriers": "electrons"}, "method": {"name": "Boltzmann equation at a constant relaxation time, on r²SCAN's bands with spin–orbit coupling", "program": "The DFT code and BoltzTraP2 26.3.1", "known_error": "In our only tests with gaps over 1 eV in r²SCAN, on three oxides and TiCoSb, whose gaps reach 2.2 eV, it fell short of all 14 measured coefficients, typically by a third."}, "notes": ["BoltzTraP2 interpolated the bands from 339 k-points that symmetry leaves distinct, and misses further points near the edges by about 2 meV.", "Each mass is that of one parabolic band with as many electrons and the same conductivity or Seebeck coefficient.", "The values without an axis are for grains of all orientations side by side. In so low a symmetry the axes are the conductivity's principal ones, which are found anew at each doping and temperature.", "While one sign of carrier conducts, the coefficient depends on how the relaxation time changes with energy, and not on its length. The second set of values has scattering in proportion to the density of states, which in doped crystals missed measurements by more, nearly always falling short, and sometimes had the wrong sign.", "Doping only moves the Fermi level in the static crystal's bands, which is crude at 10²¹ per cm³. Phonon drag and polarons are left out, and whether the crystal can be so doped or so heated isn't calculated.", "The remaining notes are on the crystal's structure and ground state.", "In a wide-gap oxide of Ti, V, Nb, Ta, Mo or W, the gap in r²SCAN is typically 0 to 15% below the measured edge of absorption, by our tests."], "caution": "Some of these results are doubtful; see the notes after them.", "values": {"net_doping_per_cm3": [1e+18, 1e+19, 1e+20, 1e+21], "seebeck_coefficient_microvolt_per_K": {"300 K": [-667, -469, -276, -118], "600 K": [-764, -566, -369, -182], "900 K": [-808, -610, -412, -217]}, "seebeck_coefficient_with_scattering_by_density_of_states_microvolt_per_K": {"300 K": [-595, -397, -206, -63], "600 K": [-696, -498, -302, -123], "900 K": [-751, -553, -355, -165]}, "seebeck_coefficient_by_axis_microvolt_per_K": {"best conducting": {"300 K": [-662, -464, -271, -120], "600 K": [-766, -568, -371, -186], "900 K": [-811, -613, -415, -220]}, "second": {"300 K": [-674, -476, -283, -121], "600 K": [-767, -569, -372, -183], "900 K": [-808, -610, -412, -216]}, "third": {"300 K": [-667, -469, -275, -102], "600 K": [-747, -549, -351, -161], "900 K": [-796, -597, -399, -206]}}, "conductivity_over_relaxation_time_1e18_per_ohm_m_s": {"300 K": [0.015, 0.15, 1.5, 13], "600 K": [0.012, 0.12, 1.2, 11], "900 K": [0.0094, 0.094, 0.93, 8.6]}, "conductivity_over_relaxation_time_by_axis_1e18_per_ohm_m_s": {"best conducting": {"300 K": [0.024, 0.24, 2.3, 20], "600 K": [0.019, 0.19, 1.9, 17], "900 K": [0.015, 0.15, 1.5, 14]}, "second": {"300 K": [0.015, 0.15, 1.4, 13], "600 K": [0.012, 0.12, 1.2, 11], "900 K": [0.0097, 0.097, 0.97, 9.0]}, "third": {"300 K": [0.0061, 0.061, 0.6, 5.2], "600 K": [0.0046, 0.046, 0.45, 3.9], "900 K": [0.0033, 0.033, 0.33, 2.9]}}, "fermi_level_above_the_conduction_band_bottom_eV": {"300 K": [-0.13, -0.07, -0.01, 0.08], "600 K": [-0.33, -0.21, -0.09, 0.04], "900 K": [-0.56, -0.38, -0.2, -0.01]}, "conductivity_mass_in_electron_masses": {"300 K": [1.9, 1.9, 1.9, 2.2], "600 K": [2.4, 2.4, 2.4, 2.6], "900 K": [3.0, 3.0, 3.0, 3.3]}, "seebeck_mass_in_electron_masses": {"300 K": [3.8, 3.8, 3.9, 4.4], "600 K": [4.1, 4.1, 4.1, 4.1], "900 K": [3.8, 3.8, 3.8, 3.7]}, "highest_power_factor_over_relaxation_time_1e10_W_per_m_K2_s": {"300 K": 18, "600 K": 36, "900 K": 41}, "doping_at_that_power_factor_per_cm3": {"300 K": 1e+21, "600 K": 1e+21, "900 K": 1e+21}, "seebeck_coefficient_at_that_power_factor_microvolt_per_K": {"300 K": -120, "600 K": -182, "900 K": -217}, "gap_of_these_bands_eV": 4.14}, "structure": {"cell": {"a": 7.084, "b": 10.985, "c": 5.093, "beta": 131.81}, "sites": [["Y", "4e", 0, 0.1285, 0.25], ["Nb", "4e", 0, 0.6081, 0.25], ["O", "8f", 0.1604, 0.2896, 0.6617], ["O", "8f", 0.2469, 0.4675, 0.2017]], "relaxed_in": "r²SCAN", "starting_structure": "a measured one from the Crystallography Open Database"}, "ground_state": {"method": "r²SCAN", "program": "dft", "energy_above_hull_meV_per_atom": 0, "magnetic_order": "none"}, "notes_on_the_results": {"notes": ["The bands have a gap of 4.14 eV, against a gap of 4.14 eV without spin–orbit coupling.", "Within 0.3 eV of their bottom, the conduction bands have minima at a point near k = (0.08, 0.01, 0.39) (2 valleys), at the zone-boundary point k = (0, 1, 0) (one valley, 0.03 eV higher) and at a point near k = (0.46, 0.99, −0.19) (2 valleys, 0.30 eV higher). Here k is in the reciprocal axes of the conventional cell. Valleys with a barrier of under 15 meV between them count as one.", "The highest power factor is sought among the dopings of 10¹⁷ to 10²¹ per cm³ that give the coefficient the carriers' own sign, and leave the Fermi level within 0.5 eV of the gap. At 600 and 900 K it is still rising at one of those limits."]}, "run_times": {"this_property": ["r²SCAN+SOC single point with band energies, 3 runs (12 atoms, 75 k-points): from 25 s (bands at 88 k-points) to 57 s (bands at 251 k-points) on 16 vCPUs (AMD EPYC), summing to 1.8 min.", "BoltzTraP2, band interpolation and Boltzmann transport (12 atoms, 11 bands, 339 irreducible k-points): 8 s on 4 vCPUs (Intel Xeon).", "BoltzTraP2, band interpolation and search for valleys (12 atoms, 11 bands, 339 irreducible k-points): 4 s on 4 vCPUs (Intel Xeon).", "Together these used 30 vCPU-minutes."]}}